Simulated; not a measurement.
{"formula": "Li2ZrGeSe4", "space_group": "P2/m", "property": "orbital make-up of the electronic states", "method": {"name": "r²SCAN, with Löwdin's projections of the states", "program": "our DFT code", "known_error": "In our tests on 61 crystals, our DFT code and VASP agreed within 0.05 eV on a centre and 1 point on a share nine times in ten, but another choice of orbitals often changes a share by 10 to 60% of itself, and typically moves a centre by 0.1 eV, or by 0.3 for an early metal's d and 0.7 for a metal's p."}, "notes": ["Our DFT code projects the states on free atoms' orbitals, made orthogonal by Löwdin's method, and our own script averages over energy, so counts and shares are approximate.", "A shell's centre is the mean energy of the middle 80% of its filled states, over all its element's atoms, and its marks are the means around their 10% and 90% points. Its count includes its share of the bonds, so a formally empty shell has one too.", "Energies are from the valence-band top, and states are counted down to −17 eV. A shell may have gaps between its marks, so its centre is a mean and needn't be a level. Weight in a distant band can pull a mark far out, and the centre too.", "The shares of the highest filled and the lowest empty state are means over any states that are degenerate with them. Those within 0.3 eV can differ, since a flatter band nearby can outweigh that state.", "The rest of the states lies in shells that aren't named, such as most elements' outer s, or in no orbital, as between the atoms. Most metals' empty p shells aren't projected on, so their neighbours' counts and shares take in part of that weight.", "These states are calculated without spin–orbit coupling, which would split Se 4p."], "caution": "The crystal's structure or ground state is in some doubt; see the notes after the results.", "structure": {"cell": {"a": 6.702, "b": 3.897, "c": 6.858, "beta": 108.95}, "sites": [["Li", "1a", 0, 0, 0], ["Li", "1f", 0, 0.5, 0.5], ["Zr", "1e", 0.5, 0.5, 0], ["Ge", "1g", 0.5, 0, 0.5], ["Se", "2m", 0.2594, 0, 0.7577], ["Se", "2n", 0.2575, 0.5, 0.2426]], "relaxed_in": "r²SCAN", "starting_structure": "a calculated one from the Alexandria database"}, "values": {"filled_shells": {"Zr 4d": {"electrons_per_atom": 2.6, "centre_eV": null, "lower_mark_eV": null, "upper_mark_eV": -1.3}, "Ge 4s": {"electrons_per_atom": 1.9, "centre_eV": -6.76, "lower_mark_eV": -10.9, "upper_mark_eV": -0.7}, "Ge 4p": {"electrons_per_atom": 1.9, "centre_eV": null, "lower_mark_eV": null, "upper_mark_eV": -2.3}, "Se 4p": {"electrons_per_atom": 4.7, "centre_eV": -3.16, "lower_mark_eV": -5.1, "upper_mark_eV": -1.5}}, "shares_within_0.3_eV_of_the_valence_band_top_percent": {"Se 4p": 61, "Ge 4s": 25, "Zr 4d": 9, "Ge 4p": 1, "the rest": 4}, "shares_within_0.3_eV_of_the_conduction_band_bottom_percent": {"Zr 4d": 81, "Se 4p": 11, "the rest": 7}, "shares_of_the_highest_filled_state_percent": {"Se 4p": 72, "Ge 4s": 25, "the rest": 3}, "shares_of_the_lowest_empty_state_percent": {"Zr 4d": 85, "Se 4p": 7, "the rest": 8}}, "ground_state": {"method": "r²SCAN", "program": "our DFT code", "energy_above_hull_meV_per_atom": 40, "magnetic_order": "none"}, "notes_on_the_results": {"notes": ["Part of Zr 4d lies far down, among the s bands, which pull its lower mark down to −9.7 eV, and can pull its centre too, which comes out at −3.67 eV, so neither is given as a value.", "Part of Ge 4p lies far down, among the s bands, which pull its lower mark down to −13.3 eV, and can pull its centre too, which comes out at −5.08 eV, so neither is given as a value.", "The remaining notes are on the crystal's structure and ground state.", "In r²SCAN, a gap as narrow as this crystal's is often half the real one, or less."]}, "run_times": {"this_property": ["Our DFT code, r²SCAN single point with density of states (8 atoms, 200 k-points, 1,134-point k-mesh for the density of states): 22 s on 16 vCPUs (Intel Xeon)."]}}